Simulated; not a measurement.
{"formula": "MgPd14Sb", "space_group": "P4/mmm", "property": "electric field gradients and quadrupole couplings", "method": {"name": "r²SCAN", "program": "our DFT code", "known_error": "In our tests on 74 crystals, 83 quadrupole couplings of various elements lay typically 10% from the measured ones, and within 25% four times in five, though small ones can be far off."}, "notes": ["The gradients are for atoms at rest. Vzz is the tensor's principal value of largest size. A coupling is the size of eQVzz/h, for the isotope's tabulated quadrupole moment Q (Stone, IAEA, INDC(NDS)-0833, 2021). A site's number counts its element's sites in the structure's order.", "Spin–orbit coupling is left out, which can move the gradients at and beside Sb. In our tests it moved some heavy elements' by next to nothing, and Bi's in Bi₂Se₃ by over half."], "caution": "Some of these results are doubtful; see the notes after them.", "structure": {"cell": {"a": 5.603, "c": 7.775}, "sites": [["Mg", "1a", 0, 0, 0], ["Pd", "1b", 0, 0, 0.5], ["Pd", "1d", 0.5, 0.5, 0.5], ["Pd", "2e", 0, 0.5, 0.5], ["Pd", "2f", 0, 0.5, 0], ["Pd", "8r", 0.2496, 0.2496, 0.2495], ["Sb", "1c", 0.5, 0.5, 0]], "relaxed_in": "r²SCAN", "starting_structure": "a calculated one from the Alexandria database"}, "values": {"sites": {"Mg": {"Vzz_1e21_V_per_m2": -0.32, "asymmetry": 0.0, "isotope": "25Mg", "quadrupole_coupling_size_MHz": 1.52, "highest_NQR_line_MHz": 0.456}, "Pd1": {"Vzz_1e21_V_per_m2": -2.9, "asymmetry": 0.0, "isotope": "105Pd", "quadrupole_coupling_size_MHz": 46.3, "highest_NQR_line_MHz": 13.9}, "Pd2": {"Vzz_1e21_V_per_m2": -3.69, "asymmetry": 0.0, "isotope": "105Pd", "quadrupole_coupling_size_MHz": 58.9, "highest_NQR_line_MHz": 17.7}, "Pd3": {"Vzz_1e21_V_per_m2": null}, "Pd4": {"Vzz_1e21_V_per_m2": -4.61, "asymmetry": 0.7, "isotope": "105Pd", "quadrupole_coupling_size_MHz": 73.5, "highest_NQR_line_MHz": 20.4}, "Pd5": {"Vzz_1e21_V_per_m2": 2.8, "asymmetry": 0.43, "isotope": "105Pd", "quadrupole_coupling_size_MHz": 44.7, "highest_NQR_line_MHz": 13.0}, "Sb": {"Vzz_1e21_V_per_m2": -3.27, "asymmetry": 0.0, "Vzz_axis": "along c", "isotope": "121Sb", "quadrupole_coupling_size_MHz": 42.9, "highest_NQR_line_MHz": 12.9}}}, "ground_state": {"method": "r²SCAN", "program": "our DFT code", "energy_above_hull_meV_per_atom": 13, "magnetic_order": "none"}, "notes_on_the_results": {"notes": ["In 10²¹ V/m², Vzz comes out as +0.41 (asymmetry 0.20) at Pd3. That isn't given as a value, since it changes much with the k-points.", "By Löwdin's projections, Sb's p orbital along the axis of Vzz holds 1.05 electrons, and the two across it 1.04 each on average. These counts move charge from anions to cations, so they compare only between sites with like neighbours, and to about 0.03 electron. In our tests an imbalance of under 0.2 electron followed the gradient poorly.", "The gradient at Pd1, Pd2, Pd4 and Pd5 is what is left of large parts that cancel. In our repeats of gradients over 0.3 × 10²¹ V/m² that passed our other checks, our DFT code's and VASP's sizes differed by over a quarter at 3 of 36 sites of Pd and 12 of 55 of Pt.", "At Mg, Pd1, Pd2, Pd4 and Pd5, a coarser mesh of k-points may change the gradient by up to a quarter, or by 0.04 × 10²¹ V/m² where it is small."]}, "run_times": {"this_property": ["Our DFT code, r²SCAN single point with electric field gradients (16 atoms, 768 k-points): 20 s on 16 vCPUs (AMD EPYC).", "Our DFT code, r²SCAN single point with electric field gradients (16 atoms, 392 k-points): 56 s on 4 vCPUs (Intel Xeon).", "Our DFT code, r²SCAN single point (16 atoms, 864 k-points): 41 s on 16 vCPUs (Intel Xeon).", "Together these used 20 vCPU-minutes."]}}